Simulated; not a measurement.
{"formula": "AlS", "space_group": "R-3m", "property": "electric field gradients and quadrupole couplings", "method": {"name": "r²SCAN+rVV10", "program": "dft", "known_error": "In our tests on 74 crystals, 83 quadrupole couplings of various elements lay typically 10% from the measured ones, and within 25% four times in five, though small ones can be far off."}, "notes": ["The gradients are for atoms at rest. Vzz is the tensor's principal value of largest size. A coupling is the size of eQVzz/h, for the isotope's tabulated quadrupole moment Q (Stone, IAEA, INDC(NDS)-0833, 2021).", "The remaining notes are on the crystal's structure and ground state.", "The gap in r²SCAN+rVV10 is typically 20 to 30% too narrow, by our tests."], "caution": "The crystal's structure or ground state is in some doubt; see the notes after the results.", "structure": {"cell": {"a": 3.574, "c": 23.762}, "sites": [["Al", "6c", 0, 0, 0.0544], ["S", "6c", 0, 0, 0.235]], "relaxed_in": "r²SCAN+rVV10", "starting_structure": "a calculated one from the Alexandria database"}, "values": {"sites": {"Al": {"Vzz_1e21_V_per_m2": -3.46, "asymmetry": 0.0, "Vzz_axis": "along c (towards a neighbouring Al)", "isotope": "27Al", "quadrupole_coupling_size_MHz": 12.3, "highest_NQR_line_MHz": 3.68}, "S": {"Vzz_1e21_V_per_m2": -4.68, "asymmetry": 0.0, "isotope": "33S", "quadrupole_coupling_size_MHz": 7.85, "highest_NQR_line_MHz": 3.93}}}, "ground_state": {"method": "r²SCAN+rVV10", "program": "dft", "energy_above_hull_meV_per_atom": 48, "magnetic_order": "none"}, "notes_on_the_results": {"notes": ["By Löwdin's projections, Al's p orbital along the axis of Vzz holds 0.77 electrons, and the two across it 0.48 each on average. These counts move charge from anions to cations, so they compare only between sites with like neighbours, and to about 0.03 electron. In our tests such counts followed large changes of a gradient, but not always those of about 10%.", "The remaining notes are on the crystal's structure and ground state.", "Another structure of this formula, one built by analogy with a form of GaS, in space group P6_3/mmc, lies 8 meV per atom below the crystal."]}, "run_times": {"this_property": ["r²SCAN+rVV10 single point with electric field gradients (4 atoms, 512 k-points): 6 s on 4 vCPUs (AMD EPYC).", "r²SCAN+rVV10 single point (4 atoms, 512 k-points): 7 s on 4 vCPUs (AMD EPYC).", "Together these used 52 vCPU-seconds."]}}